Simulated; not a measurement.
{"formula": "Tl2PaTe3", "space_group": "C2/m", "property": "magnetic ground state among collinear orders", "method": {"name": "r²SCAN+rVV10", "program": "dft", "known_error": "On compounds of Ce, Yb and the actinides in our tests, it told rightly whether a magnet has a net moment or is an antiferromagnet in 29 of 41, and gave moments to 30 of 43 that have no magnetic order. Its competing phases and elements may have used any of our builds. Put on one zero, their energies agreed within 0.13 meV per atom in nine of ten, but about one magnetic run in fifty ended in another state."}, "notes": ["The moments are spins alone, and a site's is that within a sphere whose radius is about 0.4 of its atom's shortest bond.", "Few compounds of Pa have been made, so a missing competing phase is likelier than usual.", "A partly filled 5f shell has several states in r²SCAN, and a calculation can end in one that is up to 0.1 eV per atom above the lowest, with another gap and another ranking of the magnetic orders.", "The moments on protactinium are the spins alone, without the orbital moment, which opposes the spin and is usually as large or larger. The real moments on protactinium, and their order, may be quite different, or they may vanish.", "The fillings of the 5f orbitals in these states weren't compared, so some of the difference between them may not be a coupling of the spins.", "The ground state leaves out spin–orbit coupling, which may narrow or close its gap.", "With moments on an open 5f shell, the gap in r²SCAN+rVV10 was typically one to two thirds of HSE06's in our tests, both without spin–orbit coupling, which may narrow them."], "caution": "Some of these results are doubtful; see the notes after them.", "structure": {"cell": {"a": 8.003, "b": 13.65, "c": 8.353, "beta": 107.88}, "sites": [["Tl", "2a", 0, 0, 0], ["Tl", "2d", 0, 0.5, 0.5], ["Tl", "4g", 0, 0.3458, 0], ["Pa", "4h", 0, 0.1691, 0.5], ["Te", "4i", 0.21, 0, 0.7134], ["Te", "8j", 0.2414, 0.1812, 0.2712]], "relaxed_in": "r²SCAN+rVV10", "starting_structure": "a calculated one from the Alexandria database"}, "values": {"magnetic_order": "antiferromagnetic", "kind_of_order_is_decided_in_this_method": true, "net_moment_μB_per_formula_unit": 0.0, "site_moments_μB": {"Pa": [1.08, -1.08]}, "list_of_orders": [{"order": "the ground state's order (spins opposed in all of the Pa–Pa pairs at 4.48 Å, all at 4.65 Å and all at 8.41 Å)", "energy_meV_per_magnetic_atom": -121}, {"order": "spins opposed in all of the Pa–Pa pairs at 4.48 Å, all at 4.65 Å and none at 8.41 Å", "energy_meV_per_magnetic_atom": -121}, {"order": "spins opposed in half of the Pa–Pa pairs at 4.48 Å, all at 4.65 Å and half at 8.41 Å", "energy_meV_per_magnetic_atom": -119}, {"order": "spins opposed in all of the Pa–Pa pairs at 4.48 Å, none at 4.65 Å and none at 8.41 Å", "energy_meV_per_magnetic_atom": -118}, {"order": "parallel spins", "energy_meV_per_magnetic_atom": 0}]}, "ground_state": {"method": "r²SCAN+rVV10", "program": "dft", "energy_above_hull_meV_per_atom": 0}, "notes_on_the_results": {"notes": ["By their coarse meshes of k-points, the list's energies can be several meV off.", "Spins are opposed in all of the Pa–Pa pairs at 4.57 Å and in all at 4.62 Å. The spins form alternating (110) layers, 2.2 to 4.4 Å apart.", "This is the lowest state found from 11 collinear starts. The list's distances and energies, per Pa, are from rougher runs with fewer k-points, on the structure relaxed from parallel spins. With the two compared states relaxed and with the full k-points, this state lies 135 meV per Pa below parallel spins. The list leaves out further states, from −118 up.", "Its bands and formation energy have no values with spin–orbit coupling, since the further runs for that didn't find the crystal's gap again, even without the coupling.", "The sizes of their spin moments in μB with the coupling, and in brackets without it, are: Pa 0.99 (1.03)."]}}